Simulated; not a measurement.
{"formula": "AlH2P3O10", "space_group": "P2_1/c", "property": "band gap under pressure", "method": {"name": "r²SCAN, from cells of slightly less and more volume with the shape and atoms relaxed, at 0 K", "program": "dft", "known_error": "In our tests of r²SCAN on nine mostly stiff crystals without moments, the gap's dE/d ln V was on average 1.0 eV from the measured one and its dE/dP 7 meV per GPa, though a soft crystal's error per GPa can be many times that."}, "notes": ["The remaining notes are on the crystal's structure and ground state.", "The gap in r²SCAN is typically 20 to 30% too narrow, by our tests."], "values": {"gap_slope_with_pressure_meV_per_GPa": 76.4, "gap_slope_with_log_volume_eV": -3.03, "least_direct_gap_slope_with_log_volume_eV": -3.03, "hydrostatic_bulk_modulus_GPa": 39.7}, "structure": {"cell": {"a": 7.256, "b": 8.545, "c": 12.379, "beta": 113.17}, "sites": [["Al", "4e", 0.245, 0.0654, 0.2058], ["H", "4e", 0.2333, 0.1341, 0.4459], ["H", "4e", 0.2595, 0.6805, 0.8908], ["P", "4e", 0.1428, 0.1152, 0.7938], ["P", "4e", 0.2083, 0.6157, 0.4783], ["P", "4e", 0.3567, 0.1105, 0.6384], ["O", "4e", 0.0131, 0.1422, 0.0829], ["O", "4e", 0.0767, 0.5787, 0.7474], ["O", "4e", 0.1983, 0.2145, 0.3108], ["O", "4e", 0.2101, 0.0804, 0.5098], ["O", "4e", 0.2265, 0.0379, 0.7066], ["O", "4e", 0.2635, 0.0327, 0.9153], ["O", "4e", 0.2899, 0.5796, 0.6063], ["O", "4e", 0.3299, 0.7447, 0.9603], ["O", "4e", 0.394, 0.2197, 0.1703], ["O", "4e", 0.459, 0.5121, 0.8315]], "relaxed_in": "r²SCAN", "starting_structure": "a measured one from the Crystallography Open Database"}, "ground_state": {"method": "r²SCAN", "program": "dft", "energy_above_hull_meV_per_atom": 0, "band_gap_eV": 6.75, "magnetic_order": "none"}, "notes_on_the_results": {"notes": ["With 2% less and more volume (steps of 0.02 in ln V), and the shape and atoms relaxed, the pressure changes by +0.86 and −0.73 GPa, which is a bulk modulus of 39.7 GPa. Each 1% of volume changes a by 0.33%, b by 0.19% and c by 0.30%, and the angles too.", "The r²SCAN gap changes by +62 meV when squeezed and by −60 meV when stretched, so dE/d ln V is −3.03 eV and dE/dP is 76.4 meV per GPa.", "The gap stays direct, so the least direct gap has nearly the same slope."]}, "run_times": {"this_property": ["r²SCAN relaxation in a fixed cell, 9 runs (64 atoms, 60 k-points): from 72 s (4 steps) to 2.8 min (8 steps) on 16 vCPUs (Intel Xeon), summing to 16 min.", "r²SCAN single point with band energies, 3 runs (64 atoms, 18 k-points, bands at 36 k-points): 31 to 46 s each on 16 vCPUs (Intel Xeon), summing to 2.0 min.", "Together these used 4.7 vCPU-hours."]}}